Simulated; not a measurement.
{"series": "β-Hydride elimination from Et in MH2Et, in the gas", "what_changes": "the central atom, M", "about": "These values are gathered from the members' own records, and the series may have further members that aren't given here. A pair of members is compared in the methods that have both. The methods disagree on it if two put it in opposite orders, each by more than any stated margin, and it's otherwise too close to tell if one is within that margin. Signs are counted likewise. A percentage is null where the mean size is within the margin. Agreement between methods doesn't show that they're right.", "quantities": [{"quantity": "the reaction's enthalpy at 298 K, in kJ/mol", "methods_and_checks": ["Single points, in Gaussian bases, on PBE0-D3(BJ) structures, with shared vibrational and spin–orbit terms. CCSD(T) is in a triple-zeta basis, with MP2's correction to quadruple zeta. A member may never have been made. The check that follows covers only the members that are marked as within it. On 16 measured enthalpies of reductive elimination (of H2, CH4, SiH4 or a halogen, mostly from groups 13 and 14), ωB97M-V is off by a mean of 11 kJ/mol (3.7%), and passes the marks that were set beforehand."], "members": [{"member": "BH2Et", "ωB97M-V": 142.0, "PBE0-D3(BJ)": 158.3, "r²SCAN-D4": 150.2, "ωB97M(2)": 141.1, "CCSD(T)": 133.4}, {"member": "AlH2Et", "ωB97M-V": 120.9, "PBE0-D3(BJ)": 134.9, "r²SCAN-D4": 127.7, "ωB97M(2)": 120.1, "CCSD(T)": 114.4}, {"member": "GaH2Et", "ωB97M-V": 110.7, "PBE0-D3(BJ)": 125.3, "r²SCAN-D4": 117.3, "ωB97M(2)": 113.0, "CCSD(T)": 109.9}, {"member": "InH2Et", "ωB97M-V": 97.6, "PBE0-D3(BJ)": 111.8, "r²SCAN-D4": 103.7, "ωB97M(2)": 100.8, "CCSD(T)": 97.9}, {"member": "PH2Et", "ωB97M-V": 101.3, "PBE0-D3(BJ)": 116.1, "r²SCAN-D4": 106.5, "ωB97M(2)": 102.7, "CCSD(T)": 96.7}, {"member": "AsH2Et", "ωB97M-V": 97.7, "PBE0-D3(BJ)": 112.1, "r²SCAN-D4": 102.8, "ωB97M(2)": 100.8, "CCSD(T)": 95.4}, {"member": "SbH2Et", "ωB97M-V": 100.8, "PBE0-D3(BJ)": 115.0, "r²SCAN-D4": 106.3, "ωB97M(2)": 104.1, "CCSD(T)": 99.9}, {"member": "BiH2Et", "ωB97M-V": 98.2, "PBE0-D3(BJ)": 112.7, "r²SCAN-D4": 105.0, "ωB97M(2)": 102.6, "CCSD(T)": 98.8}], "agreement": {"margin": 4.0, "all methods": {"on_each_member's_sign": {"agree": 8, "disagree": 0}, "on_each_pair's_order": {"agree": 18, "disagree": 0, "too_close_to_tell": 10}}, "PBE0-D3(BJ) against ωB97M-V": {"on_each_member's_sign": {"agree": 8, "disagree": 0}, "on_each_pair's_order": {"agree": 18, "disagree": 0, "too_close_to_tell": 10}, "mean_difference": 14.6, "mean_absolute_difference_as_percent_of_the_mean_size": 13.5, "mean_absolute_difference_in_changes_between_members_as_percent_of_their_mean_size": 4.4}, "r²SCAN-D4 against ωB97M-V": {"on_each_member's_sign": {"agree": 8, "disagree": 0}, "on_each_pair's_order": {"agree": 18, "disagree": 0, "too_close_to_tell": 10}, "mean_difference": 6.29, "mean_absolute_difference_as_percent_of_the_mean_size": 5.8, "mean_absolute_difference_in_changes_between_members_as_percent_of_their_mean_size": 7.3}, "ωB97M(2) against ωB97M-V": {"on_each_member's_sign": {"agree": 8, "disagree": 0}, "on_each_pair's_order": {"agree": 18, "disagree": 0, "too_close_to_tell": 10}, "mean_difference": 2.0, "mean_absolute_difference_as_percent_of_the_mean_size": 2.2, "mean_absolute_difference_in_changes_between_members_as_percent_of_their_mean_size": 13.7}, "CCSD(T) against ωB97M-V": {"on_each_member's_sign": {"agree": 8, "disagree": 0}, "on_each_pair's_order": {"agree": 18, "disagree": 0, "too_close_to_tell": 10}, "mean_difference": -2.85, "mean_absolute_difference_as_percent_of_the_mean_size": 2.8, "mean_absolute_difference_in_changes_between_members_as_percent_of_their_mean_size": 23.9}}}, {"quantity": "the saddle point's enthalpy over the separate reactants at 298 K, in kJ/mol", "methods_and_checks": ["Single points, in Gaussian bases, on PBE0-D3(BJ) structures, with shared vibrational and spin–orbit terms. CCSD(T) is in a triple-zeta basis, with MP2's correction to quadruple zeta. A member may never have been made. The check that follows covers only the members that are marked as within it. A check on 9 measured activation energies (of β-hydride elimination from alkyls of B, Al and Ga, and of the decay of SiH4, Si2H6 and GeH4) missed its marks, as only 5 gave a saddle in PBE0. With ωB97M-V added for such saddles, 9 of the same cases give one, and ωB97M-V is off by a mean of 10 kJ/mol (6.3%), and most on Si2H6, whose saddle lies under its products. Its changes between like molecules are 83% off, and too few are clear for a verdict."], "members": [{"member": "AlH2Et", "note": "It's within the check. In enthalpy the saddle lies below the separate products, so parting those takes more than this barrier.", "ωB97M-V": 119.1, "PBE0-D3(BJ)": 111.4, "r²SCAN-D4": 99.2, "ωB97M(2)": 124.4, "CCSD(T)": 122.2}, {"member": "GaH2Et", "note": "It's within the check.", "ωB97M-V": 136.9, "PBE0-D3(BJ)": 130.9, "r²SCAN-D4": 116.6, "ωB97M(2)": 137.7, "CCSD(T)": 134.9}, {"member": "InH2Et", "ωB97M-V": 145.9, "PBE0-D3(BJ)": 141.5, "r²SCAN-D4": 127.9, "ωB97M(2)": 146.6, "CCSD(T)": 145.8}, {"member": "PH2Et", "ωB97M-V": 301.8, "PBE0-D3(BJ)": 284.3, "r²SCAN-D4": 269.3, "ωB97M(2)": 303.1, "CCSD(T)": 291.0}, {"member": "AsH2Et", "ωB97M-V": 275.9, "PBE0-D3(BJ)": 256.4, "r²SCAN-D4": 241.3, "ωB97M(2)": 277.3, "CCSD(T)": 260.9}, {"member": "SbH2Et", "ωB97M-V": 258.1, "PBE0-D3(BJ)": 236.2, "r²SCAN-D4": 221.1, "ωB97M(2)": 257.8, "CCSD(T)": 239.3}], "agreement": {"margin": 4.0, "all methods": {"on_each_member's_sign": {"agree": 6, "disagree": 0}, "on_each_pair's_order": {"agree": 15, "disagree": 0}}, "PBE0-D3(BJ) against ωB97M-V": {"on_each_member's_sign": {"agree": 6, "disagree": 0}, "on_each_pair's_order": {"agree": 15, "disagree": 0}, "mean_difference": -12.8, "mean_absolute_difference_as_percent_of_the_mean_size": 6.2, "mean_absolute_difference_in_changes_between_members_as_percent_of_their_mean_size": 9.6}, "r²SCAN-D4 against ωB97M-V": {"on_each_member's_sign": {"agree": 6, "disagree": 0}, "on_each_pair's_order": {"agree": 15, "disagree": 0}, "mean_difference": -27.1, "mean_absolute_difference_as_percent_of_the_mean_size": 13.1, "mean_absolute_difference_in_changes_between_members_as_percent_of_their_mean_size": 10.5}, "ωB97M(2) against ωB97M-V": {"on_each_member's_sign": {"agree": 6, "disagree": 0}, "on_each_pair's_order": {"agree": 15, "disagree": 0}, "mean_difference": 1.53, "mean_absolute_difference_as_percent_of_the_mean_size": 0.8, "mean_absolute_difference_in_changes_between_members_as_percent_of_their_mean_size": 2.1}, "CCSD(T) against ωB97M-V": {"on_each_member's_sign": {"agree": 6, "disagree": 0}, "on_each_pair's_order": {"agree": 15, "disagree": 0}, "mean_difference": -7.27, "mean_absolute_difference_as_percent_of_the_mean_size": 4.0, "mean_absolute_difference_in_changes_between_members_as_percent_of_their_mean_size": 11.3}}}]}